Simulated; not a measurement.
{"formula": "NiMoO4", "space_group": "C2/m", "property": "orbital make-up of the electronic states", "method": {"name": "r²SCAN+U (U = 2.4 eV on Ni and 2.7 eV on Mo), with Löwdin's projections of the states", "program": "our DFT code", "known_error": "In our tests on eleven compounds of Cr to Ni, VASP's U, which acts on other orbitals than our DFT code's, gave the d states 1 to 9 points more of the valence edge, in one made the lowest empty state another band's, and moved the d states' centre up by up to 0.4 eV and the anion's p down by up to 0.6 in the five where those were compared, while another choice of orbitals often changes a share by 10 to 60% of itself."}, "notes": ["Our DFT code projects the states on free atoms' orbitals, made orthogonal by Löwdin's method, and our own script averages over energy, so counts and shares are approximate.", "A shell's centre is the mean energy of the middle 80% of its filled states, over all its element's atoms, and its marks are the means around their 10% and 90% points. Its count includes its share of the bonds, so a formally empty shell has one too.", "What a shell has below the lowest energy that is counted, as in the 2s bands of N, O and F, is left out, so its count can be short.", "Energies are from the valence-band top, and states are counted down to −12 eV. A shell may have gaps between its marks, so its centre is a mean and needn't be a level. Weight in a distant band can pull a mark far out, and the centre too.", "The U lowers the filled states of the shell that it acts on and raises the empty ones, so these figures depend on its size.", "The shares of the highest filled and the lowest empty state are means over any states that are degenerate with them. Those within 0.3 eV can differ, since a flatter band nearby can outweigh that state.", "The rest of the states lies in shells that aren't named, such as most elements' outer s, or in no orbital, as between the atoms. Most metals' empty p shells aren't projected on, so their neighbours' counts and shares take in part of that weight.", "The remaining notes are on the crystal's structure and ground state.", "In our tests on oxides of divalent Mn or Ni, the gap in r²SCAN with a U was mostly too narrow, by up to 1.8 eV.", "r²SCAN+U can choose the wrong magnetic order, or give one to a crystal that really has none."], "caution": "The crystal's structure or ground state is in some doubt; see the notes after the results.", "structure": {"cell": {"a": 9.611, "b": 8.793, "c": 7.65, "beta": 114.03}, "sites": [["Ni", "4g", 0, 0.1856, 0], ["Ni", "4i", 0.1852, 0, 0.3426], ["Mo", "4h", 0, 0.2188, 0.5], ["Mo", "4i", 0.2194, 0, 0.8619], ["O", "4i", 0.1503, 0, 0.0603], ["O", "4i", 0.1529, 0, 0.5888], ["O", "8j", 0.0011, 0.1513, 0.7368], ["O", "8j", 0.1559, 0.3381, 0.5793], ["O", "8j", 0.1613, 0.3443, 0.0783]], "relaxed_in": "r²SCAN+U (U = 2.4 eV on Ni and 2.7 eV on Mo)", "starting_structure": "a calculated one from the Materials Project"}, "values": {"filled_shells": {"Ni 3d": {"electrons_per_atom": 8.1, "centre_eV": -2.44, "lower_mark_eV": -5.2, "upper_mark_eV": -0.7}, "Mo 4d": {"electrons_per_atom": 3.3, "centre_eV": -4.42, "lower_mark_eV": -6.0, "upper_mark_eV": -2.2}, "O 2p": {"electrons_per_atom": 4.9, "centre_eV": -2.92, "lower_mark_eV": -5.6, "upper_mark_eV": -0.7}}, "shares_within_0.3_eV_of_the_valence_band_top_percent": {"O 2p": 73, "Ni 3d": 23, "Mo 4d": 2, "the rest": 3}, "shares_within_0.3_eV_of_the_conduction_band_bottom_percent": {"Mo 4d": 52, "O 2p": 28, "Ni 3d": 13, "the rest": 7}, "shares_of_the_highest_filled_state_percent": {"O 2p": 75, "Ni 3d": 21, "Mo 4d": 1, "the rest": 3}, "shares_of_the_lowest_empty_state_percent": {"Mo 4d": 51, "O 2p": 31, "Ni 3d": 12, "the rest": 7}, "other_spins_edge_below_the_valence_band_top_eV": 0.34, "other_spins_edge_above_the_conduction_band_bottom_eV": 0.04, "top_and_bottom_have_opposite_spins": true}, "ground_state": {"method": "r²SCAN+U", "program": "our DFT code", "energy_above_hull_meV_per_atom": 0, "magnetic_order": "ferromagnetic", "kind_of_order_is_decided_in_this_method": false}, "notes_on_the_results": {"notes": ["The remaining notes are on the crystal's structure and ground state.", "The magnetic order is undecided, since the lowest states are too close to rank with confidence.", "The gap depends on the order: in r²SCAN+U and on the same k-points, another state, with opposed spins and no net moment, has a gap that is 0.14 eV wider."]}, "run_times": {"this_property": ["Our DFT code, r²SCAN+U single point with density of states (24 atoms, 4×4×4 k-mesh, 648-point k-mesh for the density of states, spin-polarised): 76 s on 16 vCPUs (AMD EPYC)."]}}